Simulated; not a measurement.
{"formula": "PtS", "space_group": "P4_2/mmc", "property": "point defect", "of": {"defect": "Cl on S's site"}, "method": {"name": "r²SCAN supercell at one k-point, searched from several starting structures in PBEsol, corrected for its size, and set against HSE06's band edges", "program": "VASP 6.6.1, with our DFT code for the band edges and the permittivity, and pydefect 0.10.1 for the correction", "known_error": "Twenty donors' levels were 0.15 eV from measured ones on average, but the seven deeper than 0.1 eV were 0.4 off and the worst 1.4; formation energies were 0.5 eV off for Schottky and Frenkel pairs, nearly all in halides, and a like calculation of neutral oxygen vacancies was 0.8 eV off."}, "notes": ["Charges from +1 to −1 were calculated, in a supercell of 48 atoms whose images lie 9.9 Å apart. There, at one k-point, VASP relaxed seven defect structures with PBEsol, and then, with r²SCAN, the best at each charge that the defect held. A relaxation stops, often at its first step in the second functional, once it is predicted to gain under 4 meV more in the first or 8 meV in the second, and that gain is counted. One that runs out of steps may have up to 50 meV left. The size correction (after Kumagai and Oba) uses a static permittivity of 12.3 to 16.5 by axis.", "This method can miss carriers that trap themselves on low-spin Co in its oxides, so it may miss one on Pt here, and a shallow level may in truth be deep.", "Cl₂ is taken as no richer than at 1000 K and 1 bar, and all else is at 0 K.", "A DX centre isn't ruled out, since the search has missed that deep state of charge −1 in other such donors. Only the nearest neighbours are listed, so longer bonds may be left out."], "caution": "The crystal's structure or ground state is in some doubt; see the notes after the results.", "structure": {"cell": {"a": 3.495, "c": 6.112}, "sites": [["Pt", "2c", 0, 0.5, 0], ["S", "2e", 0, 0, 0.25]], "relaxed_in": "r²SCAN", "starting_structure": "a measured one from the Crystallography Open Database"}, "values": {"host_band_gap_eV": 1.66, "stable_charges": [1, 0], "further_charges_may_be_stable": true, "transition_levels": [{"charges": "+1/0", "above_valence_band_eV": 1.63, "below_conduction_band_eV": 0.02, "kind": "shallow donor"}], "formation_energy_with_fermi_level_at_valence_band_top_eV": {"+1": 0.66, "0": 2.29}, "formation_energy_with_fermi_level_in_mid_gap_eV": 1.49, "growth_for_these_energies": {"favours_the_defect": "most", "chemical_potentials_from_elements_at_0_K_eV": {"Cl": -1.2, "S": -1.09}, "in_equilibrium_with": ["Cl₂ gas at 1000 K and 1 bar", "elemental Pt"]}}, "ground_state": {"method": "r²SCAN", "program": "our DFT code", "energy_above_hull_meV_per_atom": 0, "magnetic_order": "none"}, "notes_on_the_results": {"notes": ["Aligned by the mean electrostatic potential, HSE06's valence-band top lies 0.54 eV below r²SCAN's, and its conduction-band bottom 0.42 eV above r²SCAN's, whose gap is 0.70 eV with the supercell's settings. These values leave out spin–orbit coupling, which narrows the ground state's gap by 0.09 eV. Unless it is said below, a deep level stays put while those edges move, so its depth changes by that edge's shift.", "The level (+1/0) is shallow: no deeper state of its electron was found by a search that began in PBEsol, and a hydrogen-like model with a calculated band mass of 0.32 free-electron masses binds it by roughly 0.024 eV.", "At a charge of +1, it has 4 Pt at 2.39 Å, where S had 4 Pt at 2.32 Å.", "The remaining notes are on the crystal's structure and ground state.", "Learned potentials relaxed some other structures of this formula and put them higher, and DFT didn't calculate them, so one may still be lower.", "At its size, the gap in r²SCAN is typically 20 to 40% too narrow, by our tests, and can be under half the real one."]}, "run_times": {"this_property": ["Our DFT code, r²SCAN single point (4 atoms, 128 k-points): 1 s on 4 vCPUs (AMD EPYC).", "Our DFT code, HSE06 single point with band energies (4 atoms, 216 k-points, bands at 2 k-points): 30 s on 16 vCPUs (AMD EPYC).", "Our DFT code, r²SCAN single point with band energies (4 atoms, 405 k-points, bands at 4 k-points): 3 s on 4 vCPUs (AMD EPYC).", "Our DFT code, r²SCAN DFPT Γ-point phonons, permittivity and Born charges with their ground state (4 atoms, 486 k-points, 800-point k-mesh for the field's response in a reduced basis): 63 s on 16 vCPUs (AMD EPYC).", "pydefect, finite-size charge corrections, 6 runs: 2 s each on 4 vCPUs (Intel Xeon), summing to 12 s.", "Its runs, timed or not, include those on the perfect crystal, and any on an element, but not those behind its hull of competing phases."]}}